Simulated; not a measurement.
{"formula": "LiFeP", "space_group": "P4/nmm", "property": "plasma frequency and Fermi velocity", "method": {"name": "r²SCAN", "program": "The DFT code and BoltzTraP2 26.3.1", "known_error": "In our tests on 28 metals, its plasma frequencies missed the measured ones by 13% in the median and were mostly too high, most of all in the magnets Fe and FeSn, at 1.7 and 2.6 times the measured."}, "notes": ["BoltzTraP2 interpolated the bands from 1352 irreducible k-points. The sums over the Fermi surface are at 300 K, without spin–orbit coupling, averaged over magnetic domains. The plasma frequency is Drude's, unscreened. All electrons are taken to have one mean free path λ, which isn't calculated. Correlations that make electrons heavier are left out.", "These are the figures of the magnetic order that is given, and can change much with that order.", "The remaining notes are on the crystal's structure and ground state.", "In square sheets of Fe in tetrahedra, r²SCAN gives moments that are too large, and often a gap. Real crystals with such sheets are mostly metals, with smaller moments or, as in FeSe and LiFeAs, no magnetic order.", "r²SCAN can give a metal moments that are too large, or that the real one lacks, and can choose the wrong order."], "caution": "Some of these results are doubtful; see the notes after them.", "values": {"plasma_frequency_eV": 1.21, "rms_fermi_velocity_1e5_m_per_s": 2.62, "resistivity_times_mean_free_path_1e-16_ohm_m2": 95.6, "lowest_plasma_frequency_eV": 1.07, "highest_plasma_frequency_eV": 1.28, "resistivity_times_mean_free_path_along_best_axis_1e-16_ohm_m2": 82.1, "resistivity_times_mean_free_path_along_worst_axis_1e-16_ohm_m2": 142}, "structure": {"origin_choice": 2, "cell": {"a": 3.733, "c": 6.026}, "sites": [["Li", "2c", 0.25, 0.25, 0.349], ["Fe", "2a", 0.75, 0.25, 0], ["P", "2c", 0.25, 0.25, 0.7783]], "relaxed_in": "r²SCAN", "starting_structure": "a calculated one from the Materials Project"}, "ground_state": {"method": "r²SCAN", "program": "dft", "energy_above_hull_meV_per_atom": 0, "magnetic_order": "antiferromagnetic"}, "notes_on_the_results": {"notes": ["The plasma frequency is 1.28 eV in the ab plane and 1.07 along c, with a root mean square of 1.21. On their own k-mesh, these sums have 0.11 states per eV and atom at the Fermi level.", "The resistivity times λ is 82.1 × 10⁻¹⁶ Ω m² in the ab plane and 142 along c, with a harmonic mean of 95.6.", "In this method it has few carriers, whose number rests on a slight overlap of the bands, so these figures are only rough.", "The remaining notes are on the crystal's structure and ground state.", "Learned potentials relaxed some other structures of this formula and put them higher, and DFT didn't calculate them, so one may still be lower.", "In its magnetic order, a distortion strains the crystal by up to 1.5%, which is averaged out in the structure that is given."]}, "run_times": {"this_property": ["r²SCAN single point with band energies, 8 runs (12 atoms, 512 k-points, spin-polarised): from 12 s (bands at 93 k-points) to 32 s (bands at 593 k-points) on 16 vCPUs (AMD EPYC), summing to 2.9 min.", "BoltzTraP2, band interpolation and Boltzmann transport, 4 runs (12 atoms, 6 bands): from 2 s (93 irreducible k-points) to 8 s (1,352 irreducible k-points) on 4 vCPUs (AMD EPYC), summing to 16 s.", "Together these used 47 vCPU-minutes."]}}